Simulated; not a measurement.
{"formula": "BaSi7N10", "space_group": "Pc", "property": "surface energy and band edges", "of": {"face": "(0 1 1)", "terminations": ["N, with Si2N at 0.36 Å beneath it as cut", "N, with N at 0.26 Å and Si2N at 0.58 Å beneath it as cut"]}, "method": {"name": "r²SCAN on a slab", "program": "dft"}, "notes": ["The slab's two sides differ, so its energy and stress are their means, and any pair of numbers is in the order of the terminations.", "The slab is bare and stoichiometric. A learned potential (PET-OMat) chose its cut.", "The remaining notes are on the crystal's structure and ground state.", "The gap in r²SCAN is typically 20 to 30% too narrow, by our tests."], "caution": "Some of these results are doubtful; see the notes after them.", "values": {"mean_surface_energy_J_per_m2": null, "ionisation_energy_eV": null, "electron_affinity_eV": null}, "structure": {"cell": {"a": 6.873, "b": 6.718, "c": 9.626, "beta": 106.22}, "sites": [["Ba", "2a", 0.0003, 0.0947, 0.0009], ["Si", "2a", 0.1103, 0.3759, 0.3648], ["Si", "2a", 0.2932, 0.3655, 0.6798], ["Si", "2a", 0.4202, 0.0269, 0.3442], ["Si", "2a", 0.476, 0.3713, 0.9851], ["Si", "2a", 0.603, 0.0276, 0.6563], ["Si", "2a", 0.6635, 0.3814, 0.2888], ["Si", "2a", 0.8508, 0.3939, 0.5996], ["N", "2a", 0.0718, 0.3885, 0.5407], ["N", "2a", 0.2154, 0.159, 0.3417], ["N", "2a", 0.2559, 0.4156, 0.8487], ["N", "2a", 0.3913, 0.1324, 0.6963], ["N", "2a", 0.4616, 0.4629, 0.1487], ["N", "2a", 0.5137, 0.1171, 0.0003], ["N", "2a", 0.6379, 0.1307, 0.307], ["N", "2a", 0.6744, 0.4996, 0.9486], ["N", "2a", 0.8009, 0.1678, 0.6546], ["N", "2a", 0.881, 0.4223, 0.2352]], "relaxed_in": "r²SCAN", "starting_structure": "a calculated one from the Materials Project", "slab": {"atoms": 108, "thickness_A": 16.3, "surface_cell": {"a": 6.87, "b": 11.74, "gamma": 103.2}}}, "ground_state": {"method": "r²SCAN", "program": "dft", "energy_above_hull_meV_per_atom": 0, "magnetic_order": "none"}, "notes_on_the_results": {"notes": ["As cut, the slab has an electric field inside, from a polar cut or from charge that passes between its sides, and it wasn't relaxed. Another termination of this face needn't have one. Such a field tilts a slab's levels, and makes its energy depend on its thickness. So its figures are unreliable, and none is given as a value.", "The cut breaks 8.9 Si–N (1.73 to 1.77 Å) and 6.4 Ba–N (3.23 to 3.41 Å) bonds per nm², besides 5.1 Ba–N (3.47 to 3.51 Å) contacts, for the two new faces together."], "on_the_method": {"known_error": "None applies, since it gives no value."}}, "run_times": {"this_property": ["The learned potential PET-OMat, first guess at the structure, which DFT may not use (36 atoms): 25 s on 4 vCPUs (AMD EPYC).", "The learned potential PET-OMat, screening and relaxations of candidate slabs, 6 runs: from 77 s (at most 128 atoms, 1 face) to 9.1 min (at most 128 atoms, 12 faces) on 16 vCPUs, summing to 23 min.", "r²SCAN single point, 24 runs: from 12 s (36 atoms, 36 k-points) to 7.0 min (108 atoms, 72 k-points, cell with vacuum) on 16 vCPUs (AMD EPYC), summing to 52 min.", "r²SCAN single point, 3 runs (36 atoms): from 40 s (3×3×3 k-mesh) to 44 s (30 k-points) on 4 vCPUs (AMD EPYC), summing to 2.1 min.", "r²SCAN relaxation in a fixed cell, 8 runs (cell with vacuum): from 33 s (72 atoms, 6 k-points, 6 steps) to 6.5 min (108 atoms, 24 k-points, 6 steps) on 16 vCPUs, summing to 17 min.", "r²SCAN single point with band energies (108 atoms, 9 k-points, bands at 17 k-points, cell with vacuum): 2.3 min on 16 vCPUs (AMD EPYC).", "r²SCAN single point with band energies, 2 runs (36 atoms, bands at 1 k-point): 26 s (12 k-points) and 38 s (18 k-points) on 4 vCPUs (AMD EPYC).", "HSE06 single point with band energies (36 atoms, 12 k-points, bands at 1 k-point): 40 s on 16 vCPUs (AMD EPYC).", "HSE06 single point, 3 runs (72 atoms, cell with vacuum): from 19 min (4 k-points) to 41 min (6 k-points) on 16 vCPUs (AMD EPYC), summing to 96 min.", "Together these used 51 vCPU-hours.", "These runs were for 7 cuts of its faces together."]}}